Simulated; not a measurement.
{"material": "amorphous W₇₅Hf₁₁Ni₈Si₆", "nominal_atomic_percent": {"Hf": 11.0, "Ni": 8.0, "Si": 6.0, "W": 75.0}, "how_its_cells_were_made": "The learned potential PET-MAD-S 1.6 cooled 6 melts of about 100 atoms (starting temperature 3600 to 3800 K) at 39 to 42 K/ps, with its pressure corrected to DFT's, to 45% of their starting temperature, and then to 300 K in a few ps. VASP, in r²SCAN at one k-point, without spin, then relaxed each glass's atoms and volume at 0 K. So fast a quench leaves more disorder than a real glass has, and the composition may really crystallise or unmix.", "cell": "Number 5 of 6. One cell's values scatter about the glass's.", "atoms_in_the_cell": {"Hf": 11, "Ni": 8, "Si": 6, "W": 75}, "structure": {"method": "A learned potential's quench, relaxed in r²SCAN by VASP.", "cubic_cell_side_angstrom": 11.751, "positions_angstrom": {"Hf": [[9.6, 1.0, 7.07], [6.45, 7.99, 6.77], [2.7, 2.11, 2.73], [9.48, 3.74, 10.52], [7.6, 3.78, 6.12], [4.91, 10.27, 2.4], [6.52, 11.28, 7.24], [3.65, 6.28, 4.71], [7.33, 10.74, 4.3], [5.55, 3.4, 10.07], [2.0, 11.25, 4.95]], "Ni": [[6.78, 0.1, 10.32], [0.04, 5.37, 1.96], [10.89, 7.78, 5.09], [9.03, 11.1, 11.2], [0.67, 1.73, 4.78], [8.57, 11.07, 8.8], [2.66, 11.42, 2.51], [7.5, 9.01, 2.54]], "Si": [[8.45, 7.49, 8.43], [1.6, 0.96, 0.29], [2.76, 2.1, 5.72], [9.43, 1.11, 9.86], [4.34, 5.56, 11.62], [9.78, 9.64, 4.32]], "W": [[2.89, 3.07, 11.14], [8.97, 9.45, 6.83], [0.63, 8.52, 10.32], [1.65, 5.76, 11.3], [3.56, 7.49, 1.53], [1.0, 0.5, 7.4], [3.24, 7.93, 10.4], [9.96, 5.44, 3.9], [7.47, 1.95, 0.29], [8.8, 1.41, 2.6], [3.59, 0.0, 7.24], [4.73, 0.54, 4.86], [10.27, 7.79, 2.51], [7.89, 6.44, 2.13], [0.98, 6.82, 3.67], [1.61, 8.16, 5.81], [9.83, 8.89, 9.95], [5.63, 7.93, 3.69], [2.67, 4.9, 2.01], [2.29, 11.32, 9.92], [5.1, 2.37, 7.02], [8.31, 7.72, 4.58], [1.41, 4.18, 4.4], [10.05, 3.11, 5.0], [1.0, 7.79, 1.14], [9.3, 6.12, 6.46], [4.8, 3.52, 4.41], [7.7, 5.1, 8.67], [7.11, 9.34, 9.94], [2.0, 9.55, 7.92], [4.68, 9.62, 8.68], [0.46, 2.98, 6.9], [10.6, 6.61, 0.12], [0.33, 9.63, 3.25], [7.44, 2.07, 8.54], [10.61, 6.09, 9.25], [0.16, 5.59, 6.31], [0.77, 4.23, 9.18], [6.91, 4.81, 0.27], [11.36, 3.0, 2.8], [11.19, 10.75, 8.83], [6.08, 7.85, 0.57], [0.24, 1.63, 9.76], [10.39, 0.31, 4.51], [2.87, 8.92, 3.53], [10.42, 1.44, 0.47], [7.27, 3.66, 3.02], [4.33, 9.55, 5.72], [1.54, 6.72, 8.42], [3.51, 5.18, 9.23], [5.76, 6.87, 9.65], [9.94, 3.81, 7.81], [0.16, 0.43, 2.39], [3.86, 7.36, 7.49], [5.28, 5.6, 2.35], [4.72, 0.76, 9.45], [2.3, 10.09, 0.6], [0.36, 3.49, 0.25], [9.38, 4.15, 1.42], [5.92, 1.25, 2.64], [11.45, 10.19, 6.16], [9.62, 10.7, 2.03], [6.64, 5.8, 4.73], [7.27, 1.5, 5.05], [11.54, 10.77, 11.56], [8.25, 6.64, 10.81], [2.84, 4.51, 6.78], [4.91, 3.27, 1.24], [5.37, 5.07, 7.19], [11.1, 8.06, 7.68], [4.81, 9.94, 11.31], [2.76, 2.37, 8.48], [8.78, 8.75, 0.52], [4.45, 0.78, 0.34], [7.09, 11.08, 0.98]]}}, "density": {"method": "The volume that VASP's r²SCAN gave after the learned potential's quench.", "known_error": "Against 31 measured amorphous metals it was 3% high on average, and its root-mean-square error in a change was 9%.", "g_per_cm3": 16.8}, "resistivity": {"method": "Calculated by the Kubo–Greenwood formula, in r²SCAN without spin, by our plane-wave PAW DFT code, at 500 eV on a shifted 3×3×3 mesh. The formula's delta function is broadened to a half-width of 0.1 eV at 1/e of its height. The conductivity is averaged over the axes. The structure is VASP's relaxed one, with no thermal motion, so the temperature enters only by the Fermi function. Spin–orbit coupling, localisation beyond the cell, and a real sample's impurities, voids and surfaces are left out.", "known_error": "It narrowly missed our bar on 93 measured amorphous metals with under 40% of Mn, Fe and Co. It was about 10% low on average, and the root-mean-square error of the logarithm was 26% (32% among films), against 53% for one constant. By a split made afterwards, the 71 that are based on transition metals give 21% against 28%, with 83% of clearly different pairs in the right order, where our bar is 85%. All ten that measure over 300 µΩ cm came out at 0.4 to 0.7 of that. Only one of the 93 held nitrogen, and none was a boride or phosphide of an early transition metal.", "cautions": ["Some of these results are doubtful; see the notes after them."], "at_300_k_microohm_cm": 158.0, "at_other_broadenings_microohm_cm": {"0.05 eV": 155.0, "0.2 eV": 156.0, "0.4 eV": 147.0}, "notes_on_the_results": {"cautions": ["In this cell, the program found no broadening at which the conductivity is level at 300 K.", "Among the checked alloys that were calculated at 100 to 200 µΩ cm, one constant did as well as this method (22%), so a small difference from another such alloy may not be real."]}}, "density_of_states": {"method": "Our sums over the same levels, in r²SCAN without spin, by our plane-wave PAW DFT code, each broadened by exp(−x²/s²) with s = 0.15 eV, and counting both spins.", "known_error": "It wasn't checked against measurements. A measured Sommerfeld coefficient is larger than the bare one, by the electrons' coupling to vibrations and spins.", "at_the_fermi_level_per_ev_and_atom": 0.66}, "run_times": ["r²SCAN ground state and Kubo–Greenwood sums in our DFT code (100 atoms): 401 s on 16 vCPUs (AMD EPYC)."]}